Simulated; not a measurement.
{"fragment": "cyclo[C(CC)CCHCHCHCH]", "formula": "C8H4", "face": "Ru(10-15)", "about": "Part of a network of reactions for the thermal atomic layer deposition of Ru on itself. The slab was cut from the crystal at rev-vdW-DF2's lattice (a = 2.711, c = 4.276 Å), and is 7.2 Å thick, with its lowest 50% of atoms held. It has narrow (0001) terraces, between steps of both close-packed sorts. In rev-vdW-DF2's tests of this slab with Cl, CO and an adatom, a finer k-mesh than the energies' moved an energy of adsorption by up to 0.01 eV (0.6%), a wider cell (where the site was the same) by 0.01 eV (0.6%), and more held layers by 0.13 eV (7.0%), where the percentages are of those energies' mean size.", "method": "Plane-wave PAW DFT. rev-vdW-DF2 made the structures and vibrations, from starts that learned potentials proposed, and r²SCAN+rVV10, optB88-vdW and RPBE are single points on those structures. optB88-vdW is close kin to rev-vdW-DF2, so their agreement shows little, and RPBE has no dispersion, so it binds large fragments too weakly. A star marks what is adsorbed. Each fragment is alone in its cell on a clean face, where a film that grows is crowded and rough. Energies are electronic, with no zero-point energy unless they say so. The slab is Ru80, with its lowest 40 atoms held, in a cell of 1.35 nm² by 25 Å, with a dipole correction. Its k-mesh is 2×2 shifted for structures and 3×3 for energies, which are extrapolated from a Gaussian smearing of 0.2 eV. Each energy had a search for lower electronic states. rev-vdW-DF2's also tested for a magnet, and the other methods have spin only where it found one. Free molecules and solids were relaxed in rev-vdW-DF2 too, in cells and meshes of their own, and each method has one cutoff for them and the slab. Atoms count as bonded within 1.22 times the sum of their covalent radii plus 0.1 Å, and hollows of different stacking aren't told apart. Wavenumbers are with the slab held still, so by the reduced mass the stretch of a bond to one of its atoms is too low, by up to about half where that atom is much the lighter.", "search": "The learned potential PET-MAD relaxed 112 starts, which were made by docking it at random sites. It then tried 96 changes to the lowest. Another learned potential relaxed 144 more starts. DFT relaxed 5 of the proposed structures.", "known_errors": ["Against 9 binding energies of H, O and small molecules on Ru, Rh and Ir, derived from measurements, the mean absolute error was 0.33 eV (29% of the mean size) in rev-vdW-DF2, 0.49 (43%) in r²SCAN+rVV10, 0.33 (29%) in optB88-vdW and 0.29 (25%) in RPBE. In rev-vdW-DF2, all of them were too strong. RPBE's error is mostly that of NH₃ and two alkanes, which it binds too weakly or not at all. In rev-vdW-DF2, 7 differences between them of over 0.2 eV (0.61 on average) were 25% off, and 100% had the right sign. So rev-vdW-DF2 missed our pass mark (0.2 eV and 25%, with differences under 50% off and 85% right in sign). Trends between faces are barely tested. No measured case had a halogen, a precursor or a large ligand, or was on Mo or a compound.", "A random 75 early fragments were searched again, about three times as hard and from another seed. In rev-vdW-DF2 that found a state over 0.1 eV lower (3% of a mean formation energy) in 6 of them, by at most 0.8 eV. The larger ones among them had had about 50 to 65 starts on PET-MAD, where later ones have 112."], "first_starts_that_became_something_else_on_PET-MAD": {"cyclo[C(CC)CCHCHCHC]* + H*": 3, "cyclo[C(CC)CCHCHCCH]* + H*": 3, "[C]1[C][C]2[CH][CH][CH][CH][C]12*": 1, "[C]1[C][CH]2[CH][C][C]1[CH][CH]2*": 1}, "formation_energy_eV": {"reaction": "8 CH4(g) → cyclo[C(CC)CCHCHCHCH]* + 14 H2(g)", "rev-vdW-DF2": 7.03, "r²SCAN+rVV10": 7.91, "optB88-vdW": 7.3, "RPBE": 10.12, "range": "3.09 eV, 38% of their mean size (0.88 eV without RPBE)", "signs": "agree"}, "in_rev-vdW-DF2": {"bonded": "C to 2 Ru (×3); C to 1 Ru (×5)", "bonds_to_the_slab_Å": {"C1–Ru(s)": [1.97, 1.99], "C2–Ru(s)": [2.08, 2.18], "C3–Ru(s)": [2.36], "C4–Ru(s)": [2.04, 2.39], "C5–Ru(s)": [2.36], "C7–Ru(s)": [2.15], "C9–Ru(s)": [2.39], "C11–Ru(s)": [2.14]}, "own_bonds_Å": {"C1–C2": 1.41, "C2–C3": 1.45, "C3–C4": 1.46, "C4–C5": 1.43, "C5–C7": 1.46, "C7–C9": 1.43, "C3–C11": 1.47, "C9–C11": 1.44}, "bader_charge_e": -1.28, "bader_charges_e": {"C1": -0.44, "C2": -0.26, "C3": -0.07, "C4": -0.24, "C5": -0.11, "C7": -0.12, "C9": -0.1, "C11": -0.13}, "work_function_eV": {"clean": 4.87, "with_it": 4.47}, "d_band_centre_of_the_bonded_atoms_when_clean_eV": -1.45, "largest_move_of_a_slab_atom_Å": 0.17, "wavenumbers_cm-1": "106 174 247 274 284 327 359 421 455 467 515 542 595 623 685 735 763 774 807 859 930 963 997 1112 1126 1150 1250 1279 1314 1333 1369 1410 2922 3030 3034 3088", "poses_and_their_eV_above_it_on_the_structures_mesh": [["C to 2 Ru (×3); C to 1 Ru (×5)", 0.0], ["C to 3 Ru; C to 2 Ru (×2); C to 1 Ru (×5)", 0.22], ["C to 4 Ru; C to 2 Ru (×2); C to 1 Ru (×4)", 0.38], ["C to 4 Ru; C to 2 Ru (×2); C to 1 Ru (×2)", 0.62], ["C to 3 Ru; C to 2 Ru (×2); C to 1 Ru (×2)", 0.82]], "structure_Å": "C1 0.00 0.00 0.25; C2 -1.05 0.92 0.47; C3 -0.68 2.24 0.92; C4 -1.52 3.39 0.58; C5 -1.07 4.69 0.97; H6 -1.81 5.49 1.11; C7 0.20 4.89 1.66; H8 0.33 5.80 2.24; C9 1.02 3.75 1.95; H10 1.85 3.88 2.65; C11 0.57 2.41 1.66; H12 0.89 1.60 2.32; Ru(s) -0.33 -0.87 -1.51; Ru(s) 1.86 -0.55 -0.09; Ru(s) -0.60 1.91 -1.41; Ru(s) -2.72 0.34 -0.64; Ru(s) -0.93 4.62 -1.38; Ru(s) -3.08 3.05 -0.69; Ru(s) 1.46 4.91 -0.09; Ru(s) 1.78 2.21 -0.09"}, "run_times": ["a search for a fragment's poses with the learned potential PET-MAD (92 atoms): 1,195 s on 16 vCPUs (Intel Xeon).", "relaxations with a learned potential, and not DFT (92 atoms): 37 s on one shared H100.", "rev-vdW-DF2 relaxation of a slab, 6 runs (80 to 92 atoms): 45 to 848 s each on 16 vCPUs (AMD EPYC, Intel Xeon).", "rev-vdW-DF2 single point on a slab, with a search for lower electronic states, 3 runs (80 to 92 atoms): 31 to 479 s each on 16 vCPUs (AMD EPYC).", "r²SCAN+rVV10 single point on a slab, with a search for lower electronic states, 2 runs (80 to 92 atoms): 170 to 897 s each on 16 vCPUs (AMD EPYC, Intel Xeon).", "optB88-vdW single point on a slab, with a search for lower electronic states, 2 runs (80 to 92 atoms): 45 to 96 s each on 16 vCPUs (AMD EPYC, Intel Xeon).", "RPBE single point on a slab, with a search for lower electronic states, 2 runs (80 to 92 atoms): 39 to 61 s each on 16 vCPUs (AMD EPYC).", "rev-vdW-DF2 force constants of an adsorbate by finite differences in the DFT code, 2 runs (92 atoms): 1,332 to 2,396 s each on 16 vCPUs (AMD EPYC, Intel Xeon)."]}